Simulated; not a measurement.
{"formula": "Mg4Pd3Zn", "space_group": "P4/mmm", "property": "electric field gradients and quadrupole couplings", "method": {"name": "r²SCAN", "program": "our DFT code", "known_error": "In our tests on 74 crystals, 83 quadrupole couplings of various elements lay typically 10% from the measured ones, and within 25% four times in five, though small ones can be far off."}, "notes": ["The gradients are for atoms at rest. Vzz is the tensor's principal value of largest size. A coupling is the size of eQVzz/h, for the isotope's tabulated quadrupole moment Q (Stone, IAEA, INDC(NDS)-0833, 2021). A site's number counts its element's sites in the structure's order."], "caution": "Some of these results are doubtful; see the notes after them.", "values": {"sites": {"Mg1": {"Vzz_1e21_V_per_m2": -0.09, "asymmetry": 0.0, "isotope": "25Mg", "quadrupole_coupling_size_MHz": 0.423, "highest_NQR_line_MHz": 0.127}, "Mg2": {"Vzz_1e21_V_per_m2": 0.03}, "Pd1": {"Vzz_1e21_V_per_m2": null}, "Pd2": {"Vzz_1e21_V_per_m2": 0.98, "asymmetry": 0.0, "isotope": "105Pd", "quadrupole_coupling_size_MHz": 15.6, "highest_NQR_line_MHz": 4.68}, "Zn": {"Vzz_1e21_V_per_m2": 0.41, "asymmetry": 0.0, "Vzz_axis": "along c", "isotope": "67Zn", "quadrupole_coupling_size_MHz": 1.2, "highest_NQR_line_MHz": 0.36}}}, "structure": {"cell": {"a": 3.153, "c": 12.935}, "sites": [["Mg", "2g", 0, 0, 0.1224], ["Mg", "2g", 0, 0, 0.3659], ["Pd", "1c", 0.5, 0.5, 0], ["Pd", "2h", 0.5, 0.5, 0.2454], ["Zn", "1d", 0.5, 0.5, 0.5]], "relaxed_in": "r²SCAN", "starting_structure": "a calculated one from the Alexandria database"}, "ground_state": {"method": "r²SCAN", "program": "our DFT code", "energy_above_hull_meV_per_atom": 21, "magnetic_order": "none"}, "notes_on_the_results": {"notes": ["In 10²¹ V/m², Vzz comes out as +0.01 (asymmetry 0.00) at Pd1. That isn't given as a value, since it changes much with the k-points.", "At Zn, a coarser mesh of k-points changes the gradient by 9%.", "The gradient at Pd2 is what is left of large parts that cancel. In our repeats of gradients over 0.3 × 10²¹ V/m² that passed our other checks, our DFT code's and VASP's sizes differed by over a quarter at 3 of 36 sites of Pd and 12 of 55 of Pt.", "At Mg1, Mg2 and Pd2, a coarser mesh of k-points may change the gradient by up to a quarter, or by 0.04 × 10²¹ V/m² where it is small.", "At Mg2 the asymmetry comes out as 0.00, and 25Mg's coupling and highest NQR line as 0.141 and 0.042 MHz. Only Vzz is given as a value, and it shows only that the gradient is near zero, since in a metal so small a one may be mostly the k-mesh's noise."]}, "run_times": {"this_property": ["Our DFT code, r²SCAN single point with electric field gradients (8 atoms, 3,240 k-points): 17 s on 16 vCPUs (AMD EPYC).", "Our DFT code, r²SCAN single point with electric field gradients (8 atoms, 1,452 k-points): 27 s on 4 vCPUs (AMD EPYC).", "Together these used 6.3 vCPU-minutes."]}}